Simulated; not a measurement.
{"formula": "Sr2MgSbO6", "space_group": "Fm-3m", "property": "Mössbauer parameters", "of": {"nucleus": "121Sb"}, "method": {"name": "r²SCAN", "program": "dft", "known_error": "In our tests its isomer shifts missed 16 measured ones by 0.5 mm/s on average, and its quadrupole couplings missed 83 measured ones of various elements, three of them Sb's, by 10% in the median."}, "notes": ["The parameters are for atoms at rest. Velocities are for the γ ray of 37.13 keV.", "The hyperfine field rests on the calculated magnetic order, leaves out its orbital and dipolar parts, and isn't given as a value. At Sb in Pd₂MnSb it was 15% too large (Phys. Rev. C 13, OSTI 7362589).", "The isomer shift is against InSb, from the density at the nucleus by a straight line that is fitted to the measured shifts of 16 sites. In our tests that line put InSb itself at +0.47 mm/s, and not at zero. How well it ranks similar crystals hasn't been tested.", "The values leave out spin–orbit coupling.", "The remaining notes are on the crystal's structure and ground state.", "r²SCAN can give a metal moments that are too large, or that the real one lacks, and can choose the wrong order."], "caution": "The crystal's structure or ground state is in some doubt; see the notes after the results.", "values": {"sites": {"Sb": {"isomer_shift_mm_per_s": 8.93, "quadrupole_coupling_mm_per_s": 0, "contact_hyperfine_field_T": null}}}, "structure": {"cell": {"a": 7.991}, "sites": [["Sr", "8c", 0.25, 0.25, 0.25], ["Mg", "4a", 0, 0, 0], ["Sb", "4b", 0.5, 0.5, 0.5], ["O", "24e", 0.2545, 0, 0]], "relaxed_in": "r²SCAN", "starting_structure": "a calculated one from the Open Quantum Materials Database"}, "ground_state": {"method": "r²SCAN", "program": "dft", "energy_above_hull_meV_per_atom": 38, "magnetic_order": "ferromagnetic", "kind_of_order_is_decided_in_this_method": false}, "notes_on_the_results": {"notes": ["At Sb the calculation gives a contact hyperfine field of −10.1 T, counted as positive along the crystal's net spin moment.", "By Löwdin's projections, Sb's valence shell holds 0.89 s and 1.79 p electrons. These counts move charge from anions to cations, so they compare only between sites with like neighbours, and to about 0.03 electron. In a few test crystals an s electron was worth about −19 mm/s of shift, and a p electron +1.", "The remaining notes are on the crystal's structure and ground state.", "The magnetic order is undecided, since the lowest states are too close to rank with confidence.", "The crystal's carriers and moments are those of holes in its anions' p bands. A functional without exact exchange spreads such holes too far, and so can a hybrid on the same symmetric structure. A real crystal would probably trap them, on single anions or in bonds between two, and not be a magnetic metal."]}, "run_times": {"this_property": ["r²SCAN single point with electric field gradients (10 atoms, 15×15×15 k-mesh, spin-polarised): 17 s on 16 vCPUs (AMD EPYC).", "r²SCAN single point with electric field gradients (10 atoms, 11×11×11 k-mesh, spin-polarised): 38 s on 4 vCPUs (AMD EPYC).", "r²SCAN single point (10 atoms, 9×9×9 k-mesh, spin-polarised): 23 s on 4 vCPUs (AMD EPYC).", "Together these used 8.6 vCPU-minutes."]}}